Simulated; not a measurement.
{"material": "amorphous C₇₅Si₂₅ at 2.468 g/cm³", "family": "covalent amorphous films", "design": {"base": "C", "second": "Si", "second_percent": 25, "third": null, "third_percent": 0, "fourth": null, "fourth_percent": 0, "packing": 86}, "nominal_atomic_percent": {"C": 75.0, "Si": 25.0}, "method": "One cell of this glass, which learned potentials quenched from the melt and DFT then relaxed. One cell's values scatter about the glass's. Springs hindered gas molecules from forming while it was hot, and where there is Si they also hinder any O from bonding to C or H. The density is an input. So fast a quench leaves far more dangling bonds than a real film has, and the composition may really crystallise or unmix. VASP then calculated the cells in r²SCAN+rVV10 at one k-point, without spin. A cell counts as relaxed if no force is over 0.15 eV/Å. A learned potential proposes how the ions follow a strain or a field, and directions in which it slides are pinned. That can leave one cell's modulus a fifth too high. The moduli are Voigt's averages, an upper bound. Neighbours are counted within 0.4 Å of the sum of their covalent radii but not across four-membered rings, and their means are over the atoms other than hydrogen. The mean bond length averages each kind of bond's median, and leaves out bonds to hydrogen. The formation energy is from the elements' crystals and molecules, whose runs had their own cutoff and k-meshes, with no correction. The electrons' responses are plain r²SCAN's. The spectrum is of independent electrons on a finer mesh, with the empty bands raised by HSE06's shift. The index is at 633 nm, from ε∞ in a finite field, with that spectrum's dispersion. A defect's absorption can pull a cell's index below √ε∞.", "check_against_measurements": {"summary": "Against measurements on deposited films, at their measured densities, this method's mean error, and its root-mean-square error in a change, were: Young's modulus 15% high and 31% (9 cases, and 4 with no value); index 31% high and 76% (10 cases, and 7 with no value); dielectric constant κ 4% low and 23% (13 cases, and 1 with no value). Over amorphous materials of all sorts, they were 1% high and 2% for 50 bond lengths, and 1% high and 13% for 53 coordination numbers. The index did no better than predicting no change. No formation energy or thermal conductivity was compared.", "properties": {"Young's modulus": {"bar": "missed, with an error in a change of 31%, against a bar of 22% and 143% for predicting no change", "least_change_taken_as_resolved": "37%"}, "dielectric constant κ": {"bar": "missed, with an error in a change of 23%, against a bar of 15% and 40% for predicting no change", "least_change_taken_as_resolved": "27%"}, "mean bond length": {"bar": "missed, with an error in a change of 2.7% among films, against a bar of 2% and 22% for predicting no change", "least_change_taken_as_resolved": "4%"}, "mean coordination number": {"bar": "missed, with an error in a change of 13% (15% among films), against a bar of 10% and 69% for predicting no change", "least_change_taken_as_resolved": "17%"}}, "failed": {"refractive index": "an error in a change of 76%, against a bar of 3.5% and 18% for predicting no change"}}, "atoms_in_the_cell": {"C": 75, "Si": 25}, "density_g_per_cm3": 2.468, "youngs_modulus_gpa": 232.314, "mean_coordination": 3.48, "mean_bond_length_angstrom": 1.716, "formation_energy_ev_per_atom": 0.537, "pressure_gpa": -0.506, "bulk_modulus_gpa": 148.208, "shear_modulus_gpa": 93.769, "failures": [], "structure_from_the_learned_potential": {"cubic_cell_side_angstrom": 10.255, "positions_angstrom": {"C": [[0.26, 7.554, 5.617], [3.072, 2.526, 3.069], [9.585, 6.711, 6.204], [3.465, 0.396, 6.212], [5.566, 8.218, 5.915], [6.66, 3.308, 2.36], [0.908, 3.7, 2.83], [6.16, 3.624, 8.05], [1.731, 4.249, 8.582], [2.344, 8.672, 3.004], [5.256, 8.952, 7.208], [9.235, 1.124, 1.228], [8.958, 6.943, 8.425], [0.019, 0.361, 0.873], [7.204, 8.773, 2.963], [4.617, 9.459, 3.475], [4.767, 10.011, 9.892], [8.803, 3.355, 9.923], [10.24, 7.713, 2.841], [9.789, 9.052, 2.626], [9.006, 8.96, 6.899], [6.298, 8.359, 0.652], [2.89, 3.958, 9.223], [1.91, 9.669, 2.071], [8.547, 2.052, 0.363], [0.83, 10.051, 5.653], [2.728, 10.219, 1.047], [0.722, 0.38, 9.91], [0.429, 2.942, 3.905], [4.973, 6.056, 9.089], [2.074, 0.327, 10.092], [2.689, 0.341, 8.829], [4.0, 0.064, 8.648], [7.082, 0.635, 5.087], [7.258, 5.569, 4.047], [0.542, 9.819, 1.934], [5.681, 8.874, 9.719], [4.432, 2.649, 2.534], [4.397, 10.076, 7.297], [6.068, 6.844, 8.343], [0.359, 0.19, 8.448], [1.721, 0.179, 7.817], [5.722, 8.307, 8.428], [0.349, 0.823, 4.902], [9.404, 6.661, 2.778], [1.452, 7.482, 2.884], [2.512, 6.703, 6.237], [1.223, 1.904, 4.475], [2.703, 1.876, 4.283], [2.152, 3.319, 2.309], [8.435, 2.098, 9.125], [6.214, 9.096, 1.841], [4.929, 9.648, 2.094], [2.05, 0.051, 6.5], [5.597, 2.708, 3.244], [3.785, 1.292, 5.18], [9.864, 8.026, 8.954], [6.848, 5.464, 5.359], [10.224, 8.899, 5.93], [9.583, 5.589, 8.195], [3.479, 8.694, 3.823], [1.894, 6.509, 3.903], [8.549, 7.461, 6.971], [3.613, 5.757, 1.59], [9.237, 3.057, 4.384], [8.498, 9.536, 2.704], [6.806, 6.983, 0.892], [4.627, 3.048, 1.09], [8.439, 0.752, 2.452], [5.95, 3.954, 1.069], [1.548, 6.877, 5.191], [9.8, 9.164, 8.214], [9.95, 5.408, 6.776], [4.099, 9.969, 0.977], [0.61, 5.545, 0.59]], "Si": [[0.046, 4.454, 9.494], [9.983, 5.015, 2.135], [7.136, 1.7, 1.543], [6.725, 6.89, 6.55], [7.133, 4.189, 9.692], [7.59, 6.93, 2.727], [8.787, 1.208, 4.269], [6.18, 9.335, 4.476], [5.247, 5.818, 0.692], [9.475, 1.641, 7.657], [3.92, 7.388, 5.188], [2.042, 6.663, 1.225], [7.783, 0.315, 6.795], [1.06, 7.051, 9.541], [5.676, 2.004, 4.976], [3.533, 5.696, 3.509], [8.113, 4.113, 3.201], [4.553, 4.463, 8.487], [9.188, 3.611, 6.223], [6.681, 1.82, 8.41], [1.543, 5.752, 7.49], [5.427, 1.516, 0.09], [3.055, 3.994, 0.829], [7.478, 6.402, 9.483], [6.785, 3.783, 6.276]]}}, "structure_relaxed_by_dft": {"cubic_cell_side_angstrom": 10.255, "positions_angstrom": {"C": [[0.243, 7.54, 5.601], [3.059, 2.523, 3.051], [9.551, 6.702, 6.18], [3.464, 0.402, 6.207], [5.553, 8.231, 5.922], [6.664, 3.268, 2.356], [0.899, 3.705, 2.799], [6.162, 3.62, 8.04], [1.714, 4.237, 8.569], [2.344, 8.643, 3.027], [5.251, 8.977, 7.209], [9.256, 1.129, 1.222], [8.965, 6.966, 8.404], [0.032, 0.361, 0.877], [7.225, 8.773, 2.981], [4.629, 9.428, 3.462], [4.791, 10.038, 9.912], [8.787, 3.377, 9.965], [10.251, 7.694, 2.847], [9.799, 9.041, 2.63], [8.982, 8.978, 6.893], [6.347, 8.376, 0.655], [2.868, 3.981, 9.239], [1.904, 9.675, 2.113], [8.539, 2.049, 0.364], [0.816, 10.059, 5.641], [2.733, 10.141, 1.051], [0.727, 0.353, 9.912], [0.436, 2.954, 3.879], [5.015, 6.031, 9.105], [2.073, 0.252, 10.091], [2.693, 0.307, 8.834], [4.005, 0.067, 8.667], [7.075, 0.663, 5.069], [7.238, 5.573, 4.045], [0.553, 9.835, 1.965], [5.725, 8.9, 9.718], [4.424, 2.638, 2.525], [4.406, 10.096, 7.298], [6.064, 6.866, 8.346], [0.357, 0.208, 8.436], [1.725, 0.177, 7.811], [5.731, 8.33, 8.439], [0.334, 0.849, 4.925], [9.412, 6.639, 2.82], [1.462, 7.445, 2.876], [2.498, 6.716, 6.283], [1.225, 1.92, 4.47], [2.695, 1.889, 4.282], [2.137, 3.304, 2.277], [8.447, 2.119, 9.111], [6.255, 9.112, 1.843], [4.943, 9.615, 2.102], [2.051, 0.043, 6.494], [5.575, 2.722, 3.245], [3.785, 1.312, 5.187], [9.888, 8.041, 8.922], [6.834, 5.459, 5.361], [10.207, 8.896, 5.899], [9.595, 5.579, 8.192], [3.479, 8.671, 3.824], [1.94, 6.506, 3.93], [8.525, 7.474, 6.978], [3.614, 5.747, 1.604], [9.244, 3.084, 4.369], [8.513, 9.523, 2.706], [6.829, 6.977, 0.902], [4.644, 3.041, 1.064], [8.439, 0.731, 2.431], [5.953, 3.941, 1.073], [1.54, 6.889, 5.207], [9.802, 9.184, 8.194], [9.896, 5.387, 6.76], [4.089, 9.897, 0.981], [0.566, 5.593, 0.578]], "Si": [[0.024, 4.458, 9.498], [9.964, 5.02, 2.125], [7.135, 1.684, 1.524], [6.702, 6.896, 6.552], [7.111, 4.185, 9.699], [7.596, 6.934, 2.732], [8.765, 1.237, 4.255], [6.193, 9.342, 4.486], [5.267, 5.812, 0.72], [9.501, 1.677, 7.656], [3.88, 7.425, 5.26], [2.049, 6.641, 1.205], [7.792, 0.346, 6.78], [1.02, 7.055, 9.572], [5.669, 2.028, 4.976], [3.572, 5.678, 3.556], [8.096, 4.107, 3.179], [4.518, 4.466, 8.443], [9.213, 3.602, 6.206], [6.699, 1.819, 8.422], [1.488, 5.775, 7.518], [5.431, 1.534, 0.07], [3.076, 3.994, 0.84], [7.475, 6.402, 9.47], [6.811, 3.787, 6.282]]}}, "run_times": ["melt and quenches on learned NEPs in LAMMPS, and an anneal on PET-MAD-S 1.6, 6 runs (100 atoms): 3,554 to 4,284 s each on 4 vCPUs (AMD EPYC, Intel Xeon).", "r²SCAN+rVV10 relaxation in VASP, 5 runs (100 atoms): 269 to 1,449 s each on 16 vCPUs (AMD EPYC).", "r²SCAN response to a field in VASP (100 atoms): 2,216 s on 16 vCPUs (AMD EPYC).", "a step, with no result: 4,236 s on 16 vCPUs (Intel Xeon).", "r²SCAN+rVV10 force constants in VASP (100 atoms): 1,086 s on 16 vCPUs (AMD EPYC).", "r²SCAN+rVV10 elastic constants in VASP, 5 runs (100 atoms): 556 to 1,138 s each on 16 vCPUs (AMD EPYC).", "HSE06 levels in VASP, 3 runs (100 atoms): 68 to 104 s each on 16 vCPUs (AMD EPYC, Intel Xeon).", "r²SCAN optical spectrum in VASP, 3 runs (100 atoms): 311 to 555 s each on 16 vCPUs (AMD EPYC).", "r²SCAN response to a field in VASP, with no result, 2 runs: 37 to 64 s each on 16 vCPUs (AMD EPYC, Intel Xeon)."]}